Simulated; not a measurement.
{"formula": "Y2Pd3Ga5", "space_group": "Ibam", "property": "plasma frequency and Fermi velocity", "method": {"name": "r²SCAN", "program": "The DFT code and BoltzTraP2 26.3.1", "known_error": "In our tests on 28 metals, its plasma frequencies missed the measured ones by 13% in the median and were mostly too high, most of all in the magnets Fe and FeSn, at 1.7 and 2.6 times the measured."}, "notes": ["BoltzTraP2 interpolated the bands from 6141 irreducible k-points. The sums over the Fermi surface are at 300 K, without spin–orbit coupling. The plasma frequency is Drude's, unscreened. All electrons are taken to have one mean free path λ, which isn't calculated. Correlations that make electrons heavier are left out."], "structure": {"cell": {"a": 10.124, "b": 12.653, "c": 5.684}, "sites": [["Y", "8j", 0.2266, 0.3609, 0], ["Pd", "4a", 0, 0, 0.25], ["Pd", "8j", 0.0952, 0.6444, 0], ["Ga", "4b", 0.5, 0, 0.25], ["Ga", "8g", 0, 0.2086, 0.25], ["Ga", "8j", 0.168, 0.0982, 0]], "relaxed_in": "r²SCAN", "starting_structure": "a calculated one from the Alexandria database"}, "values": {"plasma_frequency_eV": 2.86, "rms_fermi_velocity_1e5_m_per_s": 3.47, "resistivity_times_mean_free_path_1e-16_ohm_m2": 23.1, "lowest_plasma_frequency_eV": 2.53, "highest_plasma_frequency_eV": 3.37, "resistivity_times_mean_free_path_along_best_axis_1e-16_ohm_m2": 16.9, "resistivity_times_mean_free_path_along_worst_axis_1e-16_ohm_m2": 29.8}, "ground_state": {"method": "r²SCAN", "program": "dft", "energy_above_hull_meV_per_atom": 0, "magnetic_order": "none"}, "notes_on_the_results": {"notes": ["The plasma frequency is 3.37 eV along c, 2.61 along b and 2.53 along a, with a root mean square of 2.86. On their own k-mesh, these sums have 0.47 states per eV and atom at the Fermi level.", "The resistivity times λ is 16.9 × 10⁻¹⁶ Ω m² along c, 26.9 along b and 29.8 along a, with a harmonic mean of 23.1."]}, "run_times": {"this_property": ["r²SCAN single point with band energies, 19 runs (20 atoms, 144 k-points): from 32 s (bands at 106 k-points) to 3.0 min (bands at 878 k-points) on 16 vCPUs, summing to 33 min.", "BoltzTraP2, band interpolation and Boltzmann transport, 5 runs (20 atoms, 8 bands): from 4 s (51 irreducible k-points) to 27 s (1,976 irreducible k-points) on 4 vCPUs (AMD EPYC), summing to 46 s.", "BoltzTraP2, band interpolation and Boltzmann transport (20 atoms, 8 bands, 6,141 irreducible k-points): 2.3 min on 32 vCPUs (AMD EPYC).", "Together these used 10 vCPU-hours."]}}